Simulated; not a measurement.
{"formula": "FePt", "space_group": "Pmma", "property": "magnetic ground state among collinear orders", "method": {"name": "r²SCAN", "program": "dft", "known_error": "On metals of V to Ni other than oxides and halides in our tests, it told rightly whether a magnet has a net moment or is an antiferromagnet in 82 of 96, made strong magnets' net moments 14% too large on average, and gave moments to 13 of 22 that have no magnetic order. Its competing phases and elements may have used one too. Put on one zero, their energies agreed within 0.13 meV per atom in nine of ten, but about one magnetic run in fifty ended in another state."}, "notes": ["The moments are spins alone, and a site's is that within a sphere whose radius is about 0.4 of its atom's shortest bond.", "The values with spin–orbit coupling rest on a further run, with no atom moved and the spins started along c. All the others leave it out.", "Moments that are too large can reverse the polarisation's sign, as they do in iron.", "r²SCAN puts the magnetic metals Cr, Fe and Co too low in energy beside many of their compounds, so one that has been made can seem unstable, most of all where that element is among its competing phases.", "In our tests r²SCAN made most magnetic metals' net moments too large, a few by over half. A weak moment can be several times too large, and even a large one may not be real."], "caution": "Some of these results are doubtful; see the notes after them.", "structure": {"cell": {"a": 4.456, "b": 2.716, "c": 4.627}, "sites": [["Fe", "2e", 0.25, 0, 0.1864], ["Pt", "2f", 0.25, 0.5, 0.6902]], "relaxed_in": "r²SCAN", "starting_structure": "a calculated one from the Alexandria database"}, "values": {"magnetic_order": "ferromagnetic", "kind_of_order_is_decided_in_this_method": true, "net_moment_μB_per_formula_unit": 3.63, "magnetisation_T": 1.51, "site_moments_μB": {"Fe": 3.33, "Pt": 0.43}, "spin_polarisation_at_fermi_level_percent": -51, "with_spin_orbit": {"sizes_of_spin_moments_μB": {"Fe": 3.33, "Pt": 0.43}, "net_spin_moment_μB_per_formula_unit": 3.62}, "without_it_on_the_same_k_points": {"sizes_of_spin_moments_μB": {"Fe": 3.34, "Pt": 0.44}, "net_spin_moment_μB_per_formula_unit": 3.64}, "list_of_orders": [{"order": "parallel spins", "energy_meV_per_magnetic_atom": 0}, {"order": "spins opposed in none of the Fe–Fe pairs at 2.71 Å, all at 2.82 Å, none at 3.66 Å and all at 4.63 Å", "energy_meV_per_magnetic_atom": 13.8}, {"order": "spins opposed in none of the Fe–Fe pairs at 2.71 Å, half at 2.82 Å, none at 3.66 Å and half at 4.63 Å", "energy_meV_per_magnetic_atom": 23}, {"order": "spins opposed in all of the Fe–Fe pairs at 2.71 Å, all at 2.82 Å, all at 3.66 Å and none at 4.63 Å", "energy_meV_per_magnetic_atom": 47}]}, "measured": ["Measured on FePt (P4/mmm): net moment 1.7 μB/atom.", "Measured on FePt (chemically ordered): ordered moment 2.8 μB (for Fe, neutron diffraction).", "Measured on FePt (P4/mmm): ordered moment 2.8 μB (for Fe).", "Measured on FePt (CuAuI type, P4/mmm): ordered moment 2.8 μB (for Fe, 300 K, ordered, moment parallel to c, neutron diffraction).", "Measured on FePt (tetragonal, P4/mmm): saturation magnetisation 1.45 T.", "Measured on FePt (L1_0, P4/mmm): saturation magnetisation 1.433 T (approximate).", "Measured on FePt (P4/mmm): saturation magnetisation 1.43 T (298 K).", "Measured on FePt (L1_0, P4/mmm): saturation moment per atom 1.7 μB (approximate value, magnetometry).", "Measured on FePt (P4/mmm): saturation moment per atom 1.7 μB (magnetization)."], "ground_state": {"method": "r²SCAN", "program": "dft", "energy_above_hull_meV_per_atom": 40}, "notes_on_the_results": {"notes": ["By their coarse meshes of k-points, the list's energies can be several meV off.", "The polarisation is averaged over about 0.1 eV, and is negative since it favours the minority spin.", "The crystal lies 40 meV per atom above another structure of this formula, a measured one (COD 1540807) in space group P4/mmm.", "This is the lowest state found from 16 collinear starts. The list's distances and energies, per Fe, are from rougher runs with fewer k-points, on the structure relaxed from parallel spins. With the two compared states relaxed and with the full k-points, the best other state lies 16.0 meV per Fe higher. The list leaves out further states, from +57 up."]}}